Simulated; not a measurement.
{"material": "monolayer WSSe (Se side down) on VTe₂", "family": "contacts to monolayer semiconductors", "design": {"channel": "Se-down-WSSe", "contact": "VTe2", "face": null}, "system": "monolayer WSSe (Se side down) on VTe₂", "channel": "WSSe (Se side down)", "contact": "VTe₂", "contact_structure": "1T", "contact_face": "(0001)", "method": "One unstrained sheet on a slab of the contact, relaxed in r²SCAN+rVV10 by our DFT code, with 0.1 eV of Gaussian smearing, from a structure that the learned potential PET-MAD had chosen and relaxed. The free sheet's HSE06 band edges, with spin–orbit shifts from r²SCAN in VASP, are placed by the electrostatic potential at the sheet's innermost atoms. The values are the cells' weighted mean.", "check_against_measurements": {"summary": "Against published spectra of 18 monolayers on clean conductors (such as those of Bruix et al.), hole barriers were 0.20 eV off (root mean square, and 0.64 at worst), and the change from one channel to another 0.13 eV off, while three monolayer transistors' electron barriers (Xing et al. and Liu et al.) were 0.16 to 0.63 eV under the calculated ones. The change from one contact to another is much less sure: in those spectra it was 0.23 eV off, no better than predicting no change (0.20), and in devices, mostly of thicker flakes that were calculated as one sheet, it was 0.34 eV off against 0.42, a gain that rests on one laboratory's series, with only 5 of 14 large calculated changes measured at half their size or more. One more measured contact gave no result, as its relaxation didn't settle. A later comparison, with one spectrum each of MoSSe, WSSe, PtTe₂, phosphorene, arsenene and PbI₂ (such as that of Sakano et al.), was worse: their hole barriers were 0.38 eV off (0.73 for phosphorene), and a change of channel 0.41 eV, against 0.73 for predicting none. Beyond those, only the dichalcogenides of Mo and W, PtSe₂, InSe and GaSe were compared. The other properties, the metallic compounds and most of the other contacts weren't.", "properties": {"electron barrier": {"bar": "missed, with an error of 0.23 eV in a change of contact in spectra, against 0.20 for predicting no change, though it met the bar in devices and, over all the spectra, for a change of channel", "least_change_taken_as_resolved": "0.45 eV"}, "hole barrier": {"bar": "missed, with an error of 0.23 eV in a change of contact in spectra, against 0.20 for predicting no change, though it met the bar in devices and, over all the spectra, for a change of channel", "least_change_taken_as_resolved": "0.45 eV"}}, "failed": {"a barrier's change between two contacts, against spectra": "an error in a change of 0.23 eV, against a bar of 0.40 and 0.20 for predicting no change, though it beat that against devices"}}, "limits": "This is an ideal, clean and static contact to an undoped sheet, unlike a metal that is evaporated straight onto one. The free sheet's edges are moved rigidly, which leaves out the contact's screening of the gap and the mixing of their states. Barriers read from transistors can be far lower. Only pure Fe, Co and Ni have spin, and no charge density wave is looked for, though a contact's free top layer can relax into one. The sheet can shift one thin slab's work function by up to about 0.3 eV.", "notes": ["its edges are moved with the potential at its middle, so once carriers enter a band that lies on one side, the barriers can be off by about 0.3 eV"], "definitions": "The electron barrier is the sheet's conduction edge less the Fermi level, and the hole barrier the Fermi level less its valence edge. The spacing is between the two facing planes of atoms. The work of separation parts the two without letting either relax.", "free_sheet": {"structure": "Janus 2H", "lattice_A": [3.233, 3.233], "ionisation_energy_eV": 5.216, "electron_affinity_eV": 3.286}, "values": {"electron_barrier_eV": 1.486, "hole_barrier_eV": 0.444, "work_function_of_slab_underside_eV": 4.829, "vacuum_level_change_on_adding_sheet_eV": 0.667, "rigid_work_of_separation_J_per_m2": 0.287, "spacing_between_outer_planes_A": 3.652}, "cells": [{"contact_thickness": "2 layers", "contact_strains": [-0.0005, -0.0005], "area_A2": 144.83, "weight": 1, "values": {"electron_barrier_eV": 1.486, "hole_barrier_eV": 0.444, "work_function_of_slab_underside_eV": 4.829, "vacuum_level_change_on_adding_sheet_eV": 0.667, "rigid_work_of_separation_J_per_m2": 0.287, "spacing_between_outer_planes_A": 3.652}, "largest_force_eV_per_A": 0.034, "structure_from_learned_potential": {"cell_A": [[12.932, 0.0, 0.0], [-6.466, 11.199, 0.0], [0.0, 0.0, 31.268]], "symbols": ["W", "S", "Se", "W", "S", "Se", "W", "S", "Se", "W", "S", "Se", "W", "S", "Se", "W", "S", "Se", "W", "S", "Se", "W", "S", "Se", "W", "S", "Se", "W", "S", "Se", "W", "S", "Se", "W", "S", "Se", "W", "S", "Se", "W", "S", "Se", "W", "S", "Se", "W", "S", "Se", "Te", "Te", "Te", "Te", "Te", "Te", "Te", "Te", "Te", "Te", "Te", "Te", "Te", "V", "V", "V", "V", "V", "V", "V", "V", "V", "V", "V", "V", "V", "Te", "Te", "Te", "Te", "Te", "Te", "Te", "Te", "Te", "Te", "Te", "Te", "Te", "Te", "Te", "Te", "Te", "Te", "Te", "Te", "Te", "Te", "Te", "Te", "Te", "Te", "V", "V", "V", "V", "V", "V", "V", "V", "V", "V", "V", "V", "V", "Te", "Te", "Te", "Te", "Te", "Te", "Te", "Te", "Te", "Te", "Te", "Te", "Te"], "positions_A": [[-0.392, 1.423, 22.718], [-0.392, 3.285, 24.254], [-0.396, 3.294, 21.029], [-2.012, 4.221, 22.73], [-2.01, 6.084, 24.268], [-2.013, 6.094, 21.047], [-3.627, 7.024, 22.742], [-3.626, 8.894, 24.268], [-3.614, 8.89, 21.048], [-5.24, 9.827, 22.73], [-5.242, 11.694, 24.255], [-5.23, 11.69, 21.03], [2.845, 1.424, 22.725], [2.843, 3.29, 24.254], [2.844, 3.287, 21.027], [1.224, 4.219, 22.724], [1.23, 6.083, 24.26], [1.218, 6.085, 21.035], [-0.392, 7.018, 22.74], [-0.385, 8.889, 24.267], [-0.391, 8.88, 21.045], [-2.003, 9.823, 22.741], [-2.004, 11.695, 24.26], [-1.998, 11.681, 21.036], [6.079, 1.422, 22.724], [6.074, 3.29, 24.254], [6.078, 3.29, 21.027], [4.458, 4.223, 22.72], [4.457, 6.088, 24.254], [4.46, 6.091, 21.027], [2.841, 7.02, 22.724], [2.847, 8.888, 24.253], [2.843, 8.882, 21.028], [1.229, 9.819, 22.728], [1.23, 11.69, 24.253], [1.227, 11.68, 21.027], [9.308, 1.422, 22.717], [9.304, 3.284, 24.254], [9.304, 3.296, 21.028], [7.689, 4.224, 22.725], [7.684, 6.088, 24.261], [7.695, 6.099, 21.038], [6.073, 7.026, 22.726], [6.071, 8.893, 24.255], [6.086, 8.894, 21.029], [4.459, 9.824, 22.717], [4.458, 11.689, 24.248], [4.461, 11.69, 21.02], [-0.012, -0.018, 17.318], [3.466, 0.848, 17.32], [0.99, 3.436, 17.324], [-1.49, 6.022, 17.307], [-3.989, 8.597, 17.305], [6.956, 1.712, 17.323], [4.472, 4.296, 17.329], [1.987, 6.891, 17.32], [-0.508, 9.473, 17.307], [10.446, 2.571, 17.32], [7.96, 5.15, 17.318], [5.465, 7.74, 17.321], [2.976, 10.332, 17.319], [1.484, 1.422, 15.622], [4.968, 2.286, 15.627], [2.485, 4.87, 15.628], [-0.0, 7.457, 15.614], [-2.496, 10.04, 15.613], [8.454, 3.142, 15.621], [5.964, 5.727, 15.626], [3.478, 8.318, 15.62], [0.991, 10.905, 15.616], [-0.994, 4.004, 15.619], [-3.486, 6.587, 15.613], [6.953, 9.173, 15.615], [10.937, 0.56, 15.618], [-0.501, 2.0, 13.92], [2.979, 2.864, 13.928], [0.498, 5.446, 13.923], [-1.994, 8.031, 13.916], [-4.486, 10.618, 13.919], [6.459, 3.722, 13.926], [3.975, 6.306, 13.927], [1.489, 8.895, 13.918], [5.463, 0.283, 13.92], [9.945, 4.58, 13.92], [7.452, 7.164, 13.92], [4.966, 9.753, 13.918], [8.948, 1.14, 13.919], [0.0, 0.0, 10.403], [3.482, 0.862, 10.403], [0.995, 3.446, 10.403], [-1.492, 6.03, 10.403], [-3.979, 8.615, 10.403], [6.963, 1.723, 10.403], [4.476, 4.308, 10.403], [1.99, 6.892, 10.403], [-0.497, 9.476, 10.403], [10.445, 2.584, 10.403], [7.958, 5.169, 10.403], [5.471, 7.753, 10.403], [2.984, 10.338, 10.403], [1.492, 1.436, 8.705], [4.974, 2.297, 8.705], [2.487, 4.882, 8.705], [0.0, 7.466, 8.705], [-2.487, 10.051, 8.705], [8.456, 3.159, 8.705], [5.969, 5.743, 8.705], [3.482, 8.328, 8.705], [0.995, 10.912, 8.705], [-0.995, 4.02, 8.705], [-3.482, 6.605, 8.705], [6.963, 9.189, 8.705], [10.942, 0.574, 8.705], [-0.497, 2.01, 7.0], [2.984, 2.872, 7.0], [0.497, 5.456, 7.0], [-1.99, 8.041, 7.0], [-4.476, 10.625, 7.0], [6.466, 3.733, 7.0], [3.979, 6.318, 7.0], [1.492, 8.902, 7.0], [5.471, 0.287, 7.0], [9.948, 4.595, 7.0], [7.461, 7.179, 7.0], [4.974, 9.764, 7.0], [8.953, 1.149, 7.0]]}, "structure_after_dft": {"cell_A": [[12.932, 0.0, 0.0], [-6.466, 11.199, 0.0], [0.0, 0.0, 31.268]], "symbols": ["W", "S", "Se", "W", "S", "Se", "W", "S", "Se", "W", "S", "Se", "W", "S", "Se", "W", "S", "Se", "W", "S", "Se", "W", "S", "Se", "W", "S", "Se", "W", "S", "Se", "W", "S", "Se", "W", "S", "Se", "W", "S", "Se", "W", "S", "Se", "W", "S", "Se", "W", "S", "Se", "Te", "Te", "Te", "Te", "Te", "Te", "Te", "Te", "Te", "Te", "Te", "Te", "Te", "V", "V", "V", "V", "V", "V", "V", "V", "V", "V", "V", "V", "V", "Te", "Te", "Te", "Te", "Te", "Te", "Te", "Te", "Te", "Te", "Te", "Te", "Te", "Te", "Te", "Te", "Te", "Te", "Te", "Te", "Te", "Te", "Te", "Te", "Te", "Te", "V", "V", "V", "V", "V", "V", "V", "V", "V", "V", "V", "V", "V", "Te", "Te", "Te", "Te", "Te", "Te", "Te", "Te", "Te", "Te", "Te", "Te", "Te"], "positions_A": [[-0.388, 1.425, 22.64], [-0.39, 3.285, 24.176], [-0.398, 3.294, 20.946], [-2.011, 4.223, 22.655], [-2.009, 6.084, 24.197], [-2.016, 6.097, 20.973], [-3.625, 7.03, 22.672], [-3.623, 8.9, 24.198], [-3.61, 8.896, 20.975], [-5.235, 9.831, 22.656], [-5.236, 11.701, 24.178], [-5.226, 11.692, 20.948], [2.852, 1.426, 22.647], [2.848, 3.293, 24.173], [2.846, 3.288, 20.94], [1.226, 4.218, 22.646], [1.234, 6.08, 24.183], [1.214, 6.084, 20.955], [-0.39, 7.018, 22.668], [-0.378, 8.889, 24.195], [-0.39, 8.878, 20.971], [-1.997, 9.825, 22.67], [-1.996, 11.701, 24.184], [-1.992, 11.681, 20.957], [6.085, 1.427, 22.646], [6.075, 3.295, 24.174], [6.081, 3.295, 20.941], [4.461, 4.226, 22.639], [4.458, 6.09, 24.173], [4.459, 6.096, 20.941], [2.842, 7.02, 22.645], [2.851, 8.888, 24.175], [2.842, 8.883, 20.944], [1.232, 9.82, 22.652], [1.235, 11.692, 24.175], [1.23, 11.682, 20.945], [9.311, 1.426, 22.639], [9.303, 3.288, 24.177], [9.303, 3.301, 20.947], [7.69, 4.231, 22.648], [7.682, 6.093, 24.187], [7.695, 6.109, 20.96], [6.073, 7.032, 22.648], [6.072, 8.898, 24.178], [6.087, 8.9, 20.948], [4.461, 9.826, 22.639], [4.461, 11.692, 24.168], [4.462, 11.693, 20.935], [-0.031, -0.015, 17.314], [3.442, 0.883, 17.304], [1.014, 3.445, 17.317], [-1.448, 6.024, 17.253], [-4.011, 8.594, 17.247], [6.963, 1.741, 17.315], [4.477, 4.306, 17.34], [2.022, 6.922, 17.307], [-0.503, 9.525, 17.26], [10.476, 2.567, 17.315], [7.968, 5.124, 17.296], [5.453, 7.736, 17.311], [2.984, 10.368, 17.318], [1.424, 1.416, 15.586], [4.96, 2.331, 15.587], [2.524, 4.889, 15.588], [0.081, 7.521, 15.59], [-2.547, 10.112, 15.59], [8.519, 3.104, 15.584], [5.947, 5.7, 15.587], [3.482, 8.396, 15.584], [1.035, 11.006, 15.581], [-0.928, 3.945, 15.582], [-3.48, 6.524, 15.591], [6.853, 9.174, 15.583], [10.936, 0.567, 15.575], [-0.496, 1.992, 13.853], [2.972, 2.87, 13.908], [0.518, 5.465, 13.916], [-1.988, 8.048, 13.947], [-4.516, 10.615, 13.895], [6.481, 3.724, 13.904], [3.98, 6.331, 13.904], [1.5, 8.946, 13.882], [5.462, 0.309, 13.909], [9.981, 4.568, 13.891], [7.453, 7.16, 13.917], [4.953, 9.769, 13.848], [8.97, 1.158, 13.845], [0.0, 0.0, 10.536], [3.482, 0.862, 10.536], [0.995, 3.446, 10.536], [-1.492, 6.03, 10.536], [-3.979, 8.615, 10.536], [6.963, 1.723, 10.536], [4.476, 4.308, 10.536], [1.99, 6.892, 10.536], [-0.497, 9.476, 10.536], [10.445, 2.584, 10.536], [7.958, 5.169, 10.536], [5.471, 7.753, 10.536], [2.984, 10.338, 10.536], [1.492, 1.436, 8.847], [4.974, 2.297, 8.847], [2.487, 4.882, 8.847], [0.0, 7.466, 8.847], [-2.487, 10.051, 8.847], [8.456, 3.159, 8.847], [5.969, 5.743, 8.847], [3.482, 8.328, 8.847], [0.995, 10.912, 8.847], [-0.995, 4.02, 8.847], [-3.482, 6.605, 8.847], [6.963, 9.189, 8.847], [10.942, 0.574, 8.847], [-0.497, 2.01, 7.129], [2.984, 2.872, 7.129], [0.497, 5.456, 7.129], [-1.99, 8.041, 7.129], [-4.476, 10.625, 7.129], [6.466, 3.733, 7.129], [3.979, 6.318, 7.129], [1.492, 8.902, 7.129], [5.471, 0.287, 7.129], [9.948, 4.595, 7.129], [7.461, 7.179, 7.129], [4.974, 9.764, 7.129], [8.953, 1.149, 7.129]]}}], "notes_on_the_results": {"notes": ["the contact's top layer has distorted, by up to 0.11 Å, as in a charge density wave that fits this cell or by the sheet's pull, while the slab's bottom was held flat, so the barriers and the step in the vacuum level include any change that this makes in the contact", "the sheet is polar, so its ionisation energy and affinity are those of the side that faces the contact; on the free sheet's far side the vacuum level differs from that side's by +0.71 eV, in r²SCAN"]}, "run_times": ["starting structure from the learned potential PET-MAD (126 atoms): 62 s on 16 vCPUs (AMD EPYC).", "r²SCAN+rVV10 relaxation in our DFT code (126 atoms): 2,062 s on 60 vCPUs (Intel Xeon).", "r²SCAN+rVV10 single point in our DFT code (126 atoms): 206 s on 60 vCPUs (AMD EPYC).", "r²SCAN+rVV10 single points on the whole and its two parts in our DFT code (126 atoms): 433 s on 60 vCPUs (Intel Xeon)."]}